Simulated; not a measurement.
{"formula": "YF3", "space_group": "P6_3cm", "property": "lattice thermal conductivity", "of": {"temperature_K": 300}, "method": {"name": "harmonic phonons by finite displacements in r²SCAN", "program": "Our DFT code for the forces and phonopy 4.13 for the interpolation, with our own scripts for the force constants and sums", "known_error": "In our tests of r²SCAN, 11 of 136 crystals with a measured structure had an imaginary mode, and in 7 crystals whose lowest mode was at 20i to 73i cm⁻¹, VASP's lay within 9 cm⁻¹ of it."}, "notes": ["The remaining notes are on the crystal's structure and ground state.", "The gap of a halide in r²SCAN is typically 25 to 35% too narrow, by our tests."], "caution": "Some of these results are doubtful; see the notes after them.", "values": {"conductivity_W_per_m_K": null}, "structure": {"cell": {"a": 6.763, "c": 6.949}, "sites": [["Y", "6c", 0.3245, 0, 0], ["F", "2a", 0, 0, 0.0734], ["F", "4b", "1/3", "2/3", 0.4561], ["F", "6c", 0.2716, 0, 0.3311], ["F", "6c", 0.3852, 0, 0.6737]], "relaxed_in": "r²SCAN", "starting_structure": "a guess, made by putting other elements into another crystal's structure, and relaxing or resizing it with learned potentials"}, "ground_state": {"method": "r²SCAN", "program": "our DFT code", "energy_above_hull_meV_per_atom": 29, "magnetic_order": "none"}, "notes_on_the_results": {"notes": ["No conductivity was calculated, since the Boltzmann equation needs every phonon to be real.", "There are imaginary modes at 2 of the 4 wavevectors that were calculated. The lowest calculated mode is 51i cm⁻¹ at A. It has 82% of its kinetic energy on F and 18% on Y. F moves furthest. So the crystal would distort at 0 K, unless zero-point motion prevents it. Heat can make such a structure stable, which harmonic phonons can't show.", "The remaining notes are on the crystal's structure and ground state.", "The crystal lies 29 meV per atom above another structure of this formula, a measured one (COD 4124705) in space group Pnma."]}, "run_times": {"this_property": ["Our DFT code, r²SCAN single point (24 atoms, 48 k-points): 27 s on 4 vCPUs (Intel Xeon).", "Our DFT code, r²SCAN single point, 66 runs: from 9 s (24 atoms, 48 k-points) to 59 s (48 atoms, 24 k-points) on 16 vCPUs, summing to 31 min.", "Our DFT code, r²SCAN DFPT permittivity and Born charges with their ground state (24 atoms, 4×4×4 k-mesh, further k-points of its own for the field's response): 17 s on 16 vCPUs (Intel Xeon).", "phonopy, phonon spectrum and thermal properties from given force constants (24 atoms): 4 s on 4 vCPUs (AMD EPYC).", "phonopy, phonon density of states from given force constants (24 atoms): 2 s on 4 vCPUs (AMD EPYC).", "Together these used 8.3 vCPU-hours."]}}